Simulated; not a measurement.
{"formula": "Sr2ZnGa7", "space_group": "P-4m2", "property": "orbital make-up of the electronic states", "method": {"name": "r²SCAN, with Löwdin's projections of the states", "program": "our DFT code", "known_error": "In our tests on 61 crystals, our DFT code and VASP agreed within 0.05 eV on a centre and 1 point on a share nine times in ten, but another choice of orbitals often changes a share by 10 to 60% of itself, and typically moves a centre by 0.1 eV, or by 0.3 for an early metal's d and 0.7 for a metal's p."}, "notes": ["Our DFT code projects the states on free atoms' orbitals, made orthogonal by Löwdin's method, and our own script averages over energy, so counts and shares are approximate.", "A shell's centre is the mean energy of the middle 80% of its filled states, over all its element's atoms, and its marks are the means around their 10% and 90% points. Its count includes its share of the bonds, so a formally empty shell has one too.", "In our tests against measurement (in arXiv:1505.05245 and arXiv:2007.11150), r²SCAN put the d states of Zn and Cd 1.6 to 3.2 eV too high.", "Energies are from the Fermi level, and states are counted down to −17 eV. A shell may have gaps between its marks, so its centre is a mean and needn't be a level. Weight in a distant band can pull a mark far out, and the centre too.", "Densities of states are of both spins, and are converged to about 5%, except beside narrow peaks and in dips. Those at the Fermi level are averaged over about 0.1 eV, so beside a steep edge they take in its tail.", "The rest of the states lies in shells that aren't named, such as most elements' outer s, or in no orbital, as between the atoms. Most metals' empty p shells aren't projected on, so their neighbours' counts and shares take in part of that weight.", "The empty d shell of Sr is projected on for the shares, and not for the counts.", "The d shell of Sr is wide enough to take in part of the neighbours' states, so its weight at the Fermi level can be too high."], "structure": {"cell": {"a": 4.372, "c": 10.798}, "sites": [["Sr", "2g", 0, 0.5, 0.2483], ["Zn", "1a", 0, 0, 0], ["Ga", "1b", 0.5, 0.5, 0], ["Ga", "1c", 0.5, 0.5, 0.5], ["Ga", "1d", 0, 0, 0.5], ["Ga", "2g", 0, 0.5, 0.6347], ["Ga", "2g", 0, 0.5, 0.8685]], "relaxed_in": "r²SCAN", "starting_structure": "a calculated one from the Alexandria database"}, "values": {"filled_shells": {"Zn 3d": {"electrons_per_atom": 10.0, "centre_eV": -7.53, "lower_mark_eV": -7.9, "upper_mark_eV": -7.2}, "Ga 4s": {"electrons_per_atom": 1.1, "centre_eV": -6.65, "lower_mark_eV": -9.8, "upper_mark_eV": -2.4}, "Ga 4p": {"electrons_per_atom": 2.4, "centre_eV": -3.24, "lower_mark_eV": -8.0, "upper_mark_eV": -0.7}}, "states_at_the_fermi_level_per_eV_per_atom": 0.26, "mean_states_per_eV_per_atom_in_ranges_from_the_fermi_level": {"−1.5 to 0 eV": 0.35, "−0.3 to 0 eV": 0.25, "0 to 0.3 eV": 0.23, "0 to 1.5 eV": 0.28}, "shares_at_the_fermi_level_percent": {"Ga 4p": 62, "Sr 4d": 17, "Ga 4s": 12, "the rest": 9}, "states_at_the_fermi_level_per_eV_per_atom_of_its_element": {"Sr 4d": 0.22, "Zn 3d": 0.011, "Ga 4s": 0.044, "Ga 4p": 0.23}}, "ground_state": {"method": "r²SCAN", "program": "our DFT code", "energy_above_hull_meV_per_atom": 0, "magnetic_order": "none"}, "notes_on_the_results": {"notes": ["Within 1.5 eV of the Fermi level the density of states, per eV and atom and averaged over about 0.1 eV, is highest (0.53) at +1.35 eV. Within 1.5 eV of the Fermi level it is lowest (0.11) at +0.45 eV."]}, "run_times": {"this_property": ["Our DFT code, r²SCAN single point with density of states, 2 runs (10 atoms, 256 k-points, 1,350-point k-mesh for the density of states): 28 to 30 s each on 16 vCPUs (AMD EPYC).", "Of these, the runs added for the analysis of the shells (methods run: r²SCAN) used 8.0 vCPU-minutes.", "Of these, the runs added for the analysis of the Fermi level (methods run: r²SCAN) used 7.5 vCPU-minutes.", "A calculation may also rest on runs that weren't added for it."]}}